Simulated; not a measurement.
{"formula": "HoTiGe", "space_group": "P4/nmm", "property": "plasma frequency and Fermi velocity", "method": {"name": "r²SCAN", "program": "Our DFT code and BoltzTraP2 26.3.1", "known_error": "In our tests on 28 metals, its plasma frequencies missed the measured ones by 13% in the median and were mostly too high, most of all in the magnets Fe and FeSn, at 1.7 and 2.6 times the measured."}, "notes": ["BoltzTraP2 interpolated the bands from 400 irreducible k-points. The sums over the Fermi surface are at 300 K, without spin–orbit coupling. The plasma frequency is Drude's, unscreened. All electrons are taken to have one mean free path λ, which isn't calculated. Correlations that make electrons heavier are left out.", "These are the figures of the magnetic order that is given, and can change much with that order.", "The remaining notes are on the crystal's structure and ground state.", "Ho is calculated as trivalent, with its 4f electrons held in the core, so their moment and levels are left out. Its PAW file is pslibrary's, regenerated with an added f projector that was set by agreement with VASP.", "r²SCAN can give a metal moments that are too large, or that the real one lacks, and can choose the wrong order."], "caution": "The crystal's structure or ground state is in some doubt; see the notes after the results.", "values": {"plasma_frequency_eV": 2.83, "rms_fermi_velocity_1e5_m_per_s": 4.12, "resistivity_times_mean_free_path_1e-16_ohm_m2": 26.2, "lowest_plasma_frequency_eV": 1.67, "highest_plasma_frequency_eV": 3.26, "resistivity_times_mean_free_path_along_best_axis_1e-16_ohm_m2": 20.0, "resistivity_times_mean_free_path_along_worst_axis_1e-16_ohm_m2": 67.0, "spin_polarisation_of_current_percent": -13}, "structure": {"origin_choice": 2, "cell": {"a": 4.024, "c": 7.67}, "sites": [["Ho", "2c", 0.25, 0.25, 0.3476], ["Ti", "2a", 0.75, 0.25, 0], ["Ge", "2c", 0.25, 0.25, 0.7555]], "relaxed_in": "r²SCAN", "starting_structure": "a measured one from the Crystallography Open Database"}, "ground_state": {"method": "r²SCAN", "program": "our DFT code", "energy_above_hull_meV_per_atom": 0, "magnetic_order_without_4f_moments": "ferromagnetic"}, "notes_on_the_results": {"notes": ["The plasma frequency is 3.26 eV in the ab plane and 1.67 along c, with a root mean square of 2.83.", "The resistivity times λ is 20.0 × 10⁻¹⁶ Ω m² in the ab plane and 67.0 along c, with a harmonic mean of 26.2.", "The mean plasma frequency is 1.87 eV for the majority spin and 2.13 eV for the minority spin, which add in squares. In these sums the two spins have 0.13 and 0.24 states per eV and atom, with root-mean-square velocities of 4.60 and 3.83 × 10⁵ m/s. With one relaxation time, the current's spin polarisation is 13%, in favour of the minority spin.", "The remaining notes are on the crystal's structure and ground state.", "Learned potentials relaxed some other structures of this formula and put them higher, and DFT didn't calculate them, so one may still be lower.", "A non-collinear magnetic order, of which none was calculated, is likely to be lower."]}, "run_times": {"this_property": ["Our DFT code, r²SCAN single point with band energies, 5 runs (6 atoms, 720 k-points, spin-polarised): from 10 s (bands at 160 k-points) to 24 s (bands at 320 k-points) on 16 vCPUs (AMD EPYC), summing to 74 s.", "BoltzTraP2, band interpolation and Boltzmann transport, 3 runs (6 atoms, 10 bands): from 4 s (72 irreducible k-points) to 5 s (400 irreducible k-points) on 4 vCPUs (Intel Xeon), summing to 14 s.", "Together these used 21 vCPU-minutes."]}}